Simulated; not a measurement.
{"formula": "Cs3LiPu2Br9", "space_group": "P-3m1", "property": "relaxed structure and formation energy", "method": {"name": "r²SCAN+rVV10", "program": "dft", "known_error": "On compounds of Pa to Cm in our tests, with or without rVV10, it missed over 50 measured formation enthalpies by 0.07 to 0.08 eV per atom and 147 volumes by 2.2% on average."}, "notes": ["A learned potential took the relaxation's first steps, and DFT finished it. No distortion of lower symmetry was looked for, except any that an order of spins or orbitals brings, so the crystal may be unstable against one.", "The values with spin–orbit coupling rest on a further run, with no atom moved and the spins started along c. All the others leave it out. With Pa to Cm we haven't tested the coupling's effect on the formation energy against measurement, and it can differ much between functionals and between programs.", "The hull is built from a list of measured and predicted phases of these elements, in the same method. Most of those were relaxed by a learned potential and then loosely by DFT, which in a few left the potential's cell as it was.", "In our tests the cohesive energies of Th to Cm missed by up to 1 eV per atom.", "The density takes Pu's mass number as 244.", "The states at the Fermi level are averaged over about 0.1 eV.", "A label such as Cs1 counts that element's sites, in the structure's order.", "The formation energy is relative to bcc Cs, bcc Li, distorted δ-Pu (not its usual form, antiferromagnetic in r²SCAN+rVV10, unlike the real metal) and solid Br₂.", "Our list of phases has no other structure of this formula, so none was compared.", "A partly filled 5f shell has several states in r²SCAN, and a calculation can end in one that is up to 0.1 eV per atom above the lowest, with another gap and another ranking of the magnetic orders. In our tests, r²SCAN's volumes for metals with moments on plutonium ran from 6% too small to 10% too large. In our tests, r²SCAN put plutonium's dihalides, Pu₂Cl₅ and Pu₂Br₅ 50 to 150 meV per atom below mixtures of the metal and the trihalide. That is doubtful, since a study of the phase diagram of Pu and PuCl₃ found no lower chloride (Los Alamos report LADC-5728).", "The moments on plutonium are the spins alone, without the orbital moment, which opposes the spin and is usually as large or larger. The real moments on plutonium, and their order, may be quite different, and in many such metals they vanish. With five 5f electrons plutonium's real moment is about 1 μB at most, and with six it is zero, so a larger spin here doesn't mean a larger real moment.", "Plutonium has no stable isotope, so this crystal is radioactive.", "Without a U, r²SCAN+rVV10 can turn an insulating oxide or halide with moments into a metal.", "r²SCAN+rVV10 can give a metal moments that are too large, or that the real one lacks, and can choose the wrong order."], "caution": "Some of these results are doubtful; see the notes after them.", "structure": {"cell": {"a": 7.984, "c": 9.805}, "sites": [["Cs", "1a", 0, 0, 0], ["Cs", "2d", "1/3", "2/3", 0.3421], ["Li", "1b", 0, 0, 0.5], ["Pu", "2d", "1/3", "2/3", 0.8144], ["Br", "3e", 0.5, 0, 0], ["Br", "6i", 0.1587, 0.8413, 0.6601]], "relaxed_in": "r²SCAN+rVV10", "before_relaxation": {"source": "a calculated one from the Alexandria database", "space_group": "P-3m1", "cell": {"a": 8.114, "c": 10.003}, "sites": [["Cs", "1a", 0, 0, 0], ["Cs", "2d", "1/3", "2/3", 0.347], ["Li", "1b", 0, 0, 0.5], ["Pu", "2d", "1/3", "2/3", 0.8189], ["Br", "3e", 0.5, 0, 0], ["Br", "6i", 0.1615, 0.8385, 0.6625]]}}, "values": {"formation_energy_eV_per_atom": -1.98, "energy_above_hull_meV_per_atom": 0, "cohesive_energy_eV_per_atom": 3.63, "band_gap_eV": 0.0, "states_at_fermi_level_per_eV_per_atom": 0.4, "unenhanced_sommerfeld_coefficient_mJ_per_K2_per_mol_of_atoms": 0.95, "density_g_per_cm3": 4.95, "volume_Å3_per_atom": 36.08, "magnetic_order": "ferromagnetic", "kind_of_order_is_decided_in_this_method": false, "net_moment_μB_per_formula_unit": 11.0, "formation_energy_with_spin_orbit_eV_per_atom": -1.949, "band_gap_with_spin_orbit_eV": 0.0, "states_at_fermi_level_with_spin_orbit_per_eV_per_atom": 0.48, "dimensions_of_bonding": 3, "is_polar": false, "nearest_neighbours_Å": {"Li–Br": 2.7, "Pu–Br": 2.85, "Cs–Br": 3.94}, "neighbours": {"Cs1": "12 Br at 3.99 Å [CsBr₁₂ cuboctahedron]", "Cs2": "12 Br (3 at 3.94, 6 at 3.99 and 3 at 4.07 Å) [CsBr₁₂ cuboctahedron]", "Li": "6 Br at 2.70 Å [LiBr₆ octahedron]", "Pu": "6 Br (3 at 2.85 and 3 at 2.94 Å) [PuBr₆ octahedron, angles 86 to 94°]", "Br1": "2 Pu at 2.94 Å (180° apart) and 4 Cs (2 at 3.99 and 2 at 4.07 Å)", "Br2": "1 Li at 2.70 Å, 1 Pu at 2.85 Å and 4 Cs (1 at 3.94 and 3 at 3.99 Å)"}, "lowest_mixture_of_other_formulas": [{"formula": "Cs4Pu6Br19", "space_group": "I23", "share_of_atoms": 0.644, "formation_energy_eV_per_atom": -1.986, "structure_is_from": "Alexandria"}, {"formula": "Cs3Li2Br5", "space_group": "Imm2", "share_of_atoms": 0.333, "formation_energy_eV_per_atom": -1.931, "structure_is_from": "the Materials Project"}, {"formula": "CsBr", "space_group": "Pm-3m", "share_of_atoms": 0.022, "formation_energy_eV_per_atom": -2.06, "structure_is_from": "the Materials Project"}], "energy_above_that_mixture_meV_per_atom": -10}, "notes_on_the_results": {"notes": ["Through its 6 Br, Li shares corners with 6 Pu. Through its 6 Br, Pu shares corners with 3 Li and 3 Pu (Pu–Br–Pu 180°). That count leaves out Cs.", "The magnetic order is undecided, since the lowest states are too close to rank with confidence.", "A distortion to a lower symmetry strains the crystal by up to 0.4% and shifts atoms by up to 0.03 Å, which is averaged out in the structure that is given.", "Any gap is under 0.05 eV. Its Fermi level lies about 0.2 eV above a gap of about 0.4 eV, with 1 electron between them for every 15 atoms. DFT can miss strong correlation in the 5f bands of plutonium, so the real states at the Fermi level may be quite different."]}, "run_times": {"relaxation_and_ground_state": ["The learned potential PET-OMat, first guess at the structure, which DFT may not use (15 atoms): 10 s on 4 vCPUs (AMD EPYC).", "r²SCAN+rVV10 single point, 2 runs (15 atoms, spin-polarised): 62 s (36 k-points, light settings) and 2.5 min (18 k-points) on 4 vCPUs (Intel Xeon).", "r²SCAN+rVV10 single point, 19 runs (spin-polarised): from 17 s (15 atoms, 4×4×4 k-mesh, light settings) to 7.1 min (30 atoms, 96 k-points) on 16 vCPUs, summing to 45 min.", "r²SCAN+rVV10 relaxation, 6 runs (spin-polarised): from 2.5 min (15 atoms, 180 k-points, 2 steps) to 16 min (15 atoms, 72 k-points, 11 steps) on 16 vCPUs, summing to 40 min.", "r²SCAN+rVV10 single point with band energies, 2 runs (15 atoms, 180 k-points, spin-polarised): 11 min (bands at 131 k-points) and 12 min (bands at 25 k-points) on 16 vCPUs (Intel Xeon).", "r²SCAN+rVV10 single point with density of states (15 atoms, 36 k-points, 288-point k-mesh for the density of states, spin-polarised): 6.8 min on 16 vCPUs (Intel Xeon).", "r²SCAN+rVV10+SOC single point with density of states (15 atoms, 36 k-points, 288-point k-mesh for the density of states): 20 min on 16 vCPUs (Intel Xeon).", "Together these used 36 vCPU-hours."]}}